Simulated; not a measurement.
{"film": "amorphous In–Zn oxide (In:Zn = 1:3)", "defect": "one added H", "method": "Plane-wave PAW DFT in VASP 6.6.1, with the potentials In_d, Ga_d_GW, Zn, O and H, at 450 eV, in a periodic amorphous cell of about 72 metal atoms, made self-consistent at the one k-point (¼, ¼, ¼). Each run begins with a rough one in PBEsol, which in a charged cell gives a BRMIX warning, as it starts from neutral atoms. Every run is a single point at a structure that r²SCAN relaxed in our DFT code, in a cell that a learned potential had quenched. A defect's structure is a minimum from a search about one site. It needn't be the lowest there, nor its charge the stable one. The cell has one defect for about 100 O, and a uniform background cancels any charge. Its O are matched to the perfect film's by the least movement, which also names any vacant site, and a distance from the defect is from the nearest of that site and its H. r²SCAN and LAK are meta-GGAs, and HSE06 is a screened hybrid. A shift is a core electron's binding energy, as XPS sees it, less its element's mean in the perfect cell. An initial-state shift has no hole, and is that of the depth of r²SCAN's 1s level, for the metals too. A shift with the hole comes from the cost in total energy of taking an electron from one atom's O 1s, In 3d, Ga 2p or Zn 2p shell and out of the cell, while the valence electrons relax, without spin, and the atoms and the other core electrons are held. That cost less the 1s level's depth is set against its mean over eight O, or two atoms of that metal, drawn at random from the perfect cell, and the difference is added to the initial-state shift. A defect's cell is aligned with the perfect one on the levels of the half of the atoms that lie furthest from the defect. The atoms described are any hydroxyl's O, the nearest metal to any H on metal and, where electrons are trapped, the nearby metal or pair of metals whose spheres gain most s electrons in r²SCAN. Beside an H, those must also match the metals that hold the electrons in our DFT code. If that leaves no O or no metal, the most changed one is added, which is that within 4 Å whose 1s level the defect moves most, up or down. In, Ga and Zn count as bonded to O within 2.65, 2.35 and 2.5 Å, and to H within 2.45, 2.2 and 2.25, and H to O within 1.3.", "film's_making": "The film is modelled by 7 cubic, periodic and stoichiometric cells of 153 atoms, with no surface and no hydrogen of their own. A learned potential cooled each from a melt, at 30 K/ps from 1,900 to 700 K, at no pressure. Most compositions were cooled more slowly, but those like this one then tend to crystallise. 3 more of this film's cells were dropped for beginning to crystallise. r²SCAN relaxed the cells to zero pressure, though a cube keeps a shear stress of about 1 GPa, and aged them: it put a vacancy (neutral, and +2) or a proton at each O, or a hydride beside each metal atom, relaxed, undid that and relaxed again, and kept any form that was over 0.04 eV lower with no O–O or metal–metal bond. A wider search can still find lower ones. A sputtered or ALD film isn't made so, and its structure may differ.", "known_errors": "An initial-state shift can have the wrong sign beside a defect: in our first 450 or so defects, r²SCAN's hole added 0.4 to 1.0 eV at a hydroxyl, and took 0.3 to 1.0 eV from a metal with trapped electrons, 0.2 ± 0.1 from a hydride's metal and 0.1 ± 0.2 from an O beside a vacancy. Beside a charged defect that was alone, with no free carriers, the shifts would be roughly 0.2 eV higher for each positive charge and lower for each negative one, which can be 100% of them, and that isn't added. The few drawn atoms leave the zero of the shifts with a hole unsure by about 0.04 eV, or 8% of a shift of 0.5 eV. In five defects' cells, a cutoff of 600 eV or four k-points moved r²SCAN's shifts by at most 0.01 eV, or 2% of their mean size. Between gases, such shifts were within about 5% of those of PySCF with all electrons, though each metal had only two or three gases. No larger cell was tried, and no second code has repeated a film.", "lab_check": "Against hydroxyls' measured O 1s shifts in eight crystalline hydroxides and oxyhydroxides, r²SCAN's were 14% (0.16 eV) off on average, mostly too small, which passes our bar of 25%. LAK's and HSE06's were 12% off. In amorphous InGaZnO₄, ZnGa₂O₄ and ZnAl₂O₄, seven separations of O 1s from a metal's line, less the same in that metal's own oxide, were 92% (0.23 eV) off in r²SCAN, which misses that bar, though the sources themselves scatter by 0.1 to 0.3 eV. The shifts of metal–metal bonds in GaSe and InSe had the right sign and were 33% too small, but are too few for a test. No shift at a vacancy or a hydride was checked.", "series": "XPS shifts: added H atoms in amorphous In–Zn oxide (In:Zn = 1:3)", "cell": {"name": "cell 6, site 133", "atoms_with_no_defect": "In18 Zn54 O81", "side_Å": 12.46, "film's_density_g/cm³": 6.03}, "charge": "−1", "hydrogen_is": "H on metal", "atoms_within_4_Å_of_the_defect_or_described_below,_by_their_numbers_in_this_cell,_xyz_in_Å": "H 153: 0.00 0.00 0.00; In 3: 0.29 0.51 1.66; Zn 32: -0.53 0.12 -2.47; O 149: 0.41 1.67 -1.90; Zn 57: 2.03 1.38 -0.80; Zn 51: -2.74 0.02 0.23; O 111: -1.90 -0.14 2.00; O 112: 0.45 -1.60 -2.33; O 133: 2.35 1.21 1.15; O 139: -2.39 -0.18 -1.71; O 125: 0.54 -1.32 2.76; Zn 59: -1.27 -1.94 2.20; Zn 31: 2.25 -1.59 -1.64; O 72: -1.25 -2.94 0.38; Zn 25: -0.92 2.95 -1.32; O 121: 2.54 -2.26 0.15; O 89: 0.13 2.33 2.66; O 150: -1.64 3.18 0.42; Zn 58: 1.72 -2.58 1.92; In 13: -1.02 -3.00 -1.81; O 88: 3.10 0.12 -1.96", "about_this_form": ["This form came from a search for H on metal, which usually isn't the lowest at this charge: in r²SCAN a hydroxyl beside a metal–metal bond is often lower."], "atoms": [{"line": "O 1s of atom 149", "is": "the most changed O within 4 Å", "neighbours_(and_how_many_O_each_metal_has)": "Zn at 1.90 Å (4 O), Zn at 1.94 Å (4 O), Zn at 1.98 Å (4 O), Zn at 2.25 Å (5 O)", "from_the_defect_Å": 2.56, "in_the_perfect_film": "Zn at 2.00 Å (4 O), Zn at 2.03 Å (4 O), Zn at 2.04 Å (4 O), In at 2.31 Å (5 O)", "moved_from_there_Å": 1.3, "initial-state_shift_in_r²SCAN_eV": -0.7, "of_which_the_change_from_the_perfect_film_eV": -0.93, "shift_with_the_hole_eV": {"r²SCAN": -0.66, "LAK": -0.72, "HSE06": -0.74}}, {"line": "In 3d of atom 3", "is": "the nearest metal to an H on metal", "neighbours": "O at 2.08, 2.15, 2.24 and 2.31 Å; H at 1.76 Å; nearest metal Zn at 2.95 Å", "from_the_defect_Å": 1.76, "in_the_perfect_film": "O at 2.09, 2.13, 2.16, 2.19 and 2.31 Å; nearest metal Zn at 2.99 Å", "moved_from_there_Å": 0.26, "initial-state_shift_in_r²SCAN_eV": -0.14, "of_which_the_change_from_the_perfect_film_eV": -0.3, "shift_with_the_hole_eV": {"r²SCAN": -0.28, "LAK": -0.31, "HSE06": -0.31}}], "other_atoms_within_4_Å": {"columns": "the atom (and its neighbours), its distance from the defect in Å, its initial-state shift in r²SCAN, and the change in that from the perfect film, in eV", "rows": ["Zn 32 (4 O) 2.53 -0.33 -0.43", "Zn 57 (4 O) 2.58 -0.33 -0.10", "Zn 51 (4 O) 2.75 0.35 -0.01", "O 111 (InZn3) 2.76 0.05 -0.44", "O 112 (In2Zn2) 2.86 -0.04 -0.05", "O 133 (In2Zn2, was In2Zn) 2.88 -0.35 -0.03", "O 139 (InZn3) 2.94 0.17 -0.02", "O 125 (InZn3) 3.11 0.12 -0.09", "Zn 59 (4 O) 3.19 0.28 -0.10", "Zn 31 (4 O) 3.20 -0.32 0.00", "O 72 (InZn3) 3.21 0.19 -0.03", "Zn 25 (4 O) 3.36 -0.74 -0.36", "O 121 (InZn3) 3.40 -0.32 0.07", "O 89 (In3Zn) 3.53 -0.32 0.05", "O 150 (InZn2) 3.61 -0.64 0.09", "Zn 58 (4 O) 3.65 -0.13 0.02", "In 13 (5 O) 3.65 0.09 0.00", "O 88 (InZn3) 3.67 0.16 -0.11"]}, "initial-state_shifts_in_r²SCAN_of_the_cell's_81_O": {"mean_change_from_the_perfect_film_of_the_11_within_4_Å_eV": -0.14, "greatest_eV": {"here": 0.81, "at_the_same_sites_in_the_perfect_film": 0.8}, "number_over_+0.8_eV": {"here": 1, "at_the_same_sites_in_the_perfect_film": 1}}, "rough_addition_to_the_shifts_beside_the_defect_if_it_were_alone,_with_no_background_or_free_carriers,_as_a_point_charge_in_the_film's_calculated_static_permittivity_eV": -0.2, "mean_seconds_for_one_hole_on_16_vCPUs,_with_the_last_two_starting_from_r²SCAN's_orbitals": {"the start in PBEsol": 199, "r²SCAN": 288, "LAK": 414, "HSE06": 1771}, "run_times": ["r²SCAN ground state, with core levels and field gradients, in VASP, 2 runs (153 to 154 atoms): 536 to 679 s each on 16 vCPUs (AMD EPYC, Intel Xeon).", "single points with a core hole in r²SCAN, then LAK, then HSE06, in VASP, 2 runs (154 atoms): 2,665 to 2,682 s each on 16 vCPUs (AMD EPYC, Intel Xeon).", "LAK ground state, with core levels and field gradients, in VASP (154 atoms): 551 s on 16 vCPUs (AMD EPYC).", "HSE06 ground state, with core levels and field gradients, in VASP (154 atoms): 2,157 s on 16 vCPUs (Intel Xeon)."]}